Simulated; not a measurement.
{"formula": "CsRbUO4", "space_group": "I4mm", "property": "relaxed structure and formation energy", "method": {"name": "r²SCAN", "program": "dft", "known_error": "On compounds of Pa to Cm in our tests, with or without rVV10, it missed over 50 measured formation enthalpies by 0.07 to 0.08 eV per atom and 147 volumes by 2.2% on average. Its competing phases and elements may have used any of our builds. Put on one zero, their energies agreed within 0.13 meV per atom in nine of ten, but about one magnetic run in fifty ended in another state."}, "notes": ["A learned potential took the relaxation's first steps, and DFT finished it. No distortion of lower symmetry was looked for, except any that an order of spins or orbitals brings, so the crystal may be unstable against one.", "The values with spin–orbit coupling rest on a further run, with no atom moved. All the others leave it out. With Pa to Cm we haven't tested the coupling's effect on the formation energy against measurement, and it can differ much between functionals and between programs.", "The hull is built from a list of measured and predicted phases of these elements, in the same method. Most of those were relaxed by a learned potential and then loosely by DFT, which in a few left the potential's cell as it was.", "In our tests the cohesive energies of Th to Cm missed by up to 1 eV per atom.", "A label such as O1 counts that element's sites, in the structure's order.", "The formation energy is relative to bcc Cs, bcc Rb, α-U and O₂ molecules.", "Our list of phases has no other structure of this formula, so none was compared.", "Uranium has no stable isotope, so this crystal is radioactive.", "Where empty 5f levels set the gap, that in r²SCAN can be far narrower than a hybrid functional's, and we haven't tested it against measurement.", "With spin–orbit coupling a gap in r²SCAN is usually too narrow, so it needn't be nearer the real one than the gap without."], "values": {"formation_energy_eV_per_atom": -2.835, "energy_above_hull_meV_per_atom": 5, "cohesive_energy_eV_per_atom": 5.44, "band_gap_eV": 2.11, "gap_is_direct": false, "least_direct_gap_eV": 2.13, "density_g_per_cm3": 6.18, "volume_Å3_per_atom": 19.99, "magnetic_order": "none", "formation_energy_with_spin_orbit_eV_per_atom": -2.866, "band_gap_with_spin_orbit_eV": 1.57, "least_direct_gap_with_spin_orbit_eV": 1.78, "dimensions_of_bonding": 3, "is_polar": true, "nearest_neighbours_Å": {"U–O": 1.93, "Cs–O": 3.03, "Rb–O": 3.05}, "neighbours": {"Cs": "9 O (1 at 3.03, 4 at 3.13 and 4 at 3.21 Å)", "Rb": "9 O (4 at 3.05, 4 at 3.11 and 1 at 3.22 Å)", "U": "6 O (2 at 1.93 and 4 at 2.19 Å, the nearest two 180° apart) [UO₆ octahedron, uneven bonds]", "O1": "1 U at 1.93 Å, 4 Cs at 3.13 Å and 1 Rb at 3.22 Å", "O2": "1 U at 1.93 Å, 1 Cs at 3.03 Å and 4 Rb at 3.11 Å", "O3": "2 U at 2.19 Å (179° apart), 2 Rb at 3.05 Å and 2 Cs at 3.21 Å"}, "shortest_distances_of_other_pairs_Å": {"Rb–U": 3.76, "Cs–U": 3.88}, "lowest_mixture_of_other_formulas": [{"formula": "Cs2UO4", "space_group": "I4/mmm", "share_of_atoms": 0.5, "formation_energy_eV_per_atom": -2.839, "structure_is_from": "the Materials Project"}, {"formula": "Rb2UO4", "space_group": "I4/mmm", "share_of_atoms": 0.5, "formation_energy_eV_per_atom": -2.842, "structure_is_from": "the Materials Project"}], "energy_above_that_mixture_meV_per_atom": 5}, "structure": {"cell": {"a": 4.383, "c": 14.568}, "sites": [["Cs", "2a", 0, 0, 0], ["Rb", "2a", 0, 0, 0.3067], ["U", "2a", 0, 0, 0.6601], ["O", "2a", 0, 0, 0.5278], ["O", "2a", 0, 0, 0.7923], ["O", "4b", 0, 0.5, 0.1613]], "relaxed_in": "r²SCAN", "before_relaxation": {"source": "a calculated one from the Alexandria database", "space_group": "I4mm", "cell": {"a": 4.405, "c": 14.857}, "sites": [["Cs", "2a", 0, 0, 0], ["Rb", "2a", 0, 0, 0.3057], ["U", "2a", 0, 0, 0.6602], ["O", "2a", 0, 0, 0.5289], ["O", "2a", 0, 0, 0.7915], ["O", "4b", 0, 0.5, 0.1612]]}}, "notes_on_the_results": {"notes": ["Through its 6 O, U shares corners with 4 U (U–O–U 179°). That count leaves out Cs and Rb.", "No moments survive from a start with parallel spins.", "The band gap is indirect, from the zone-boundary point k = (0, 0, 1) to the zone-boundary point k = (0.5, 0.5, 0). The least direct gap lies at the zone-boundary point k = (0, 0, 1). Here k is in the reciprocal axes of the conventional cell."]}, "run_times": {"relaxation_and_ground_state": ["The learned potential PET-OMat, first guess at the structure, which DFT may not use (7 atoms): 10 s on 4 vCPUs (AMD EPYC).", "r²SCAN single point, 3 runs (7 atoms): from 8 s (288 k-points) to 13 s (64 k-points, spin-polarised) on 4 vCPUs (Intel Xeon), summing to 32 s.", "r²SCAN relaxation (7 atoms, 64 k-points, 6 steps): 39 s on 4 vCPUs (Intel Xeon).", "r²SCAN single point with band energies, 2 runs (7 atoms, 64 k-points): 11 s (bands at 10 k-points) and 19 s (bands at 55 k-points) on 4 vCPUs (Intel Xeon).", "r²SCAN+SOC single point with band energies (7 atoms, 75 k-points, bands at 10 k-points): 20 s on 4 vCPUs (Intel Xeon).", "r²SCAN+SOC single point with band energies (7 atoms, 75 k-points, with a search for the band edges over many further k-points): 15 s on 16 vCPUs (Intel Xeon).", "Together these used 13 vCPU-minutes."]}}